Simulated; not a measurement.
{"formula": "Y6Ni20P13", "space_group": "P-6", "property": "plasma frequency and Fermi velocity", "method": {"name": "r²SCAN", "program": "The DFT code and BoltzTraP2 26.3.1", "known_error": "In our tests on 28 metals, its plasma frequencies missed the measured ones by 13% in the median and were mostly too high, most of all in the magnets Fe and FeSn, at 1.7 and 2.6 times the measured."}, "notes": ["BoltzTraP2 interpolated the bands from 975 irreducible k-points. The sums over the Fermi surface are at 300 K, without spin–orbit coupling. The plasma frequency is Drude's, unscreened. All electrons are taken to have one mean free path λ, which isn't calculated. Correlations that make electrons heavier are left out."], "structure": {"cell": {"a": 12.578, "c": 3.743}, "sites": [["Y", "3j", 0.1365, 0.5215, 0], ["Y", "3k", 0.1971, 0.1457, 0.5], ["Ni", "1a", 0, 0, 0], ["Ni", "1d", "1/3", "2/3", 0.5], ["Ni", "3j", 0.1053, 0.7504, 0], ["Ni", "3j", 0.3477, 0.0928, 0], ["Ni", "3j", 0.5622, 0.1383, 0], ["Ni", "3k", 0.0783, 0.3112, 0.5], ["Ni", "3k", 0.4214, 0.4038, 0.5], ["Ni", "3k", 0.5184, 0.262, 0.5], ["P", "1e", "2/3", "1/3", 0], ["P", "3j", 0.0517, 0.1963, 0], ["P", "3j", 0.3844, 0.2867, 0], ["P", "3k", 0.1899, 0.7203, 0.5], ["P", "3k", 0.4349, 0.0563, 0.5]], "relaxed_in": "r²SCAN", "starting_structure": "a calculated one from the Materials Project"}, "values": {"plasma_frequency_eV": 2.01, "rms_fermi_velocity_1e5_m_per_s": 1.95, "resistivity_times_mean_free_path_1e-16_ohm_m2": 26.4, "lowest_plasma_frequency_eV": 1.46, "highest_plasma_frequency_eV": 2.8, "resistivity_times_mean_free_path_along_best_axis_1e-16_ohm_m2": 14.9, "resistivity_times_mean_free_path_along_worst_axis_1e-16_ohm_m2": 43.2}, "ground_state": {"method": "r²SCAN", "program": "dft", "energy_above_hull_meV_per_atom": 0, "magnetic_order": "none"}, "notes_on_the_results": {"notes": ["The plasma frequency is 1.46 eV in the ab plane and 2.80 along c, with a root mean square of 2.01. On their own k-mesh, these sums have 0.53 states per eV and atom at the Fermi level.", "The resistivity times λ is 43.2 × 10⁻¹⁶ Ω m² in the ab plane and 14.9 along c, with a harmonic mean of 26.4."]}, "run_times": {"this_property": ["r²SCAN single point with band energies, 11 runs (39 atoms, 176 k-points): from 44 s (bands at 28 k-points) to 4.8 min (bands at 320 k-points) on 16 vCPUs (AMD EPYC), summing to 36 min.", "BoltzTraP2, band interpolation and Boltzmann transport, 5 runs (39 atoms, 17 bands): from 3 s (60 irreducible k-points) to 10 s (975 irreducible k-points) on 4 vCPUs (AMD EPYC), summing to 25 s.", "Together these used 9.6 vCPU-hours."]}}